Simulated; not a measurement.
{"film": "amorphous In–Ga oxide (In:Ga = 1:2)", "defect": "one H in an oxygen vacancy", "method": "Plane-wave PAW DFT in VASP 6.6.1, with the potentials In_d, Ga_d_GW, Zn, O and H, at 450 eV, in a periodic amorphous cell of about 72 metal atoms, made self-consistent at the one k-point (¼, ¼, ¼). Each run begins with a rough one in PBEsol, which in a charged cell gives a BRMIX warning, as it starts from neutral atoms. Every run is a single point at a structure that r²SCAN relaxed in our DFT code, in a cell that a learned potential had quenched. A defect's structure is a minimum from a search about one site. It needn't be the lowest there, nor its charge the stable one. The cell has one defect for about 100 O, and a uniform background cancels any charge. Its O are matched to the perfect film's by the least movement, which also names any vacant site, and a distance from the defect is from the nearest of that site and its H. r²SCAN and LAK are meta-GGAs, and HSE06 is a screened hybrid. A shift is a core electron's binding energy, as XPS sees it, less its element's mean in the perfect cell. An initial-state shift has no hole, and is that of the depth of r²SCAN's 1s level, for the metals too. A shift with the hole comes from the cost in total energy of taking an electron from one atom's O 1s, In 3d, Ga 2p or Zn 2p shell and out of the cell, while the valence electrons relax, without spin, and the atoms and the other core electrons are held. That cost less the 1s level's depth is set against its mean over eight O, or two atoms of that metal, drawn at random from the perfect cell, and the difference is added to the initial-state shift. A defect's cell is aligned with the perfect one on the levels of the half of the atoms that lie furthest from the defect. The atoms described are any hydroxyl's O, the nearest metal to any H on metal and, where electrons are trapped, the nearby metal or pair of metals whose spheres gain most s electrons in r²SCAN. Beside an H, those must also match the metals that hold the electrons in our DFT code. If that leaves no O or no metal, the most changed one is added, which is that within 4 Å whose 1s level the defect moves most, up or down. In, Ga and Zn count as bonded to O within 2.65, 2.35 and 2.5 Å, and to H within 2.45, 2.2 and 2.25, and H to O within 1.3.", "film's_making": "The film is modelled by 8 cubic, periodic and stoichiometric cells of 180 atoms, with no surface and no hydrogen of their own. A learned potential cooled each from a melt, at 10 K/ps from 1,900 to 700 K, at no pressure. r²SCAN relaxed the cells to zero pressure, though a cube keeps a shear stress of about 1 GPa, and aged them: it put a vacancy (neutral, and +2) or a proton at each O, or a hydride beside each metal atom, relaxed, undid that and relaxed again, and kept any form that was over 0.04 eV lower with no O–O or metal–metal bond. A wider search can still find lower ones. A sputtered or ALD film isn't made so, and its structure may differ.", "known_errors": "An initial-state shift can have the wrong sign beside a defect: in our first 450 or so defects, r²SCAN's hole added 0.4 to 1.0 eV at a hydroxyl, and took 0.3 to 1.0 eV from a metal with trapped electrons, 0.2 ± 0.1 from a hydride's metal and 0.1 ± 0.2 from an O beside a vacancy. Beside a charged defect that was alone, with no free carriers, the shifts would be roughly 0.2 eV higher for each positive charge and lower for each negative one, which can be 100% of them, and that isn't added. The few drawn atoms leave the zero of the shifts with a hole unsure by about 0.04 eV, or 8% of a shift of 0.5 eV. In five defects' cells, a cutoff of 600 eV or four k-points moved r²SCAN's shifts by at most 0.01 eV, or 2% of their mean size. Between gases, such shifts were within about 5% of those of PySCF with all electrons, though each metal had only two or three gases. No larger cell was tried, and no second code has repeated a film.", "lab_check": "Against hydroxyls' measured O 1s shifts in eight crystalline hydroxides and oxyhydroxides, r²SCAN's were 14% (0.16 eV) off on average, mostly too small, which passes our bar of 25%. LAK's and HSE06's were 12% off. In amorphous InGaZnO₄, ZnGa₂O₄ and ZnAl₂O₄, seven separations of O 1s from a metal's line, less the same in that metal's own oxide, were 92% (0.23 eV) off in r²SCAN, which misses that bar, though the sources themselves scatter by 0.1 to 0.3 eV. The shifts of metal–metal bonds in GaSe and InSe had the right sign and were 33% too small, but are too few for a test. No shift at a vacancy or a hydride was checked.", "series": "XPS shifts: single H atoms in oxygen vacancies in amorphous In–Ga oxide (In:Ga = 1:2)", "cell": {"name": "cell 7, site 105", "atoms_with_no_defect": "In24 Ga48 O108", "side_Å": 13.11, "film's_density_g/cm³": 5.82}, "charge": "−1", "hydrogen_is": "H on metal", "metals_about_the_vacant_site_in_the_perfect_film": "Ga3", "atoms_within_4_Å_of_the_defect_or_described_below,_by_their_numbers_in_this_cell,_xyz_in_Å": "the vacant site: -0.35 -0.41 -0.22; H 179: 0.00 0.00 0.00; Ga 68: 1.12 0.49 -0.93; Ga 57: -1.32 -2.43 -0.39; Ga 67: -2.49 0.44 0.67; O 86: -2.38 -1.40 0.80; Ga 29: -0.83 -1.38 -2.48; O 144: 0.79 2.07 1.29; O 151: -1.80 1.77 -0.48; O 135: 0.90 -0.51 -2.60; O 87: 2.59 -0.68 -0.37; O 78: -1.48 0.73 2.19; O 142: 1.36 -1.27 2.17; Ga 42: -0.26 -0.53 2.80; Ga 49: -0.53 2.84 0.32; Ga 56: 1.71 -2.34 0.56; O 165: 0.02 -3.21 0.72; O 147: 1.64 2.01 -1.76; O 84: -1.75 -0.09 -3.30; O 124: 1.86 -3.05 -1.29", "about_this_form": ["A wider search in r²SCAN has since found a lower form at this site and charge.", "Its H is bonded as at charge +1, and metals nearby trap the two further electrons. Except in Ga-rich films with no In, such forms nearly always lie over their site's form at +1 in HSE06, even with the Fermi level at the conduction edge.", "The film doesn't go back once this defect is undone, so its changes include a lasting rearrangement."], "atoms": [{"line": "O 1s of atom 165", "is": "the most changed O within 4 Å", "neighbours_(and_how_many_O_each_metal_has)": "Ga at 1.90 Å (3 O), Ga at 1.91 Å (5 O), In at 2.14 Å (6 O)", "from_the_defect_Å": 2.98, "in_the_perfect_film": "Ga at 1.88 Å (4 O), Ga at 1.98 Å (5 O), In at 2.22 Å (6 O), In at 2.61 Å (6 O)", "moved_from_there_Å": 0.23, "initial-state_shift_in_r²SCAN_eV": -0.12, "of_which_the_change_from_the_perfect_film_eV": -0.57, "shift_with_the_hole_eV": {"r²SCAN": -0.41, "LAK": -0.42, "HSE06": -0.43}}, {"line": "Ga 2p of atom 68", "is": "the nearest metal to an H on metal", "neighbours": "O at 1.81, 1.95 and 1.96 Å; H at 1.54 Å; nearest metal Ga at 3.11 Å", "from_the_defect_Å": 1.54, "in_the_perfect_film": "O at 1.85, 1.86, 1.98, 2.08 and 2.10 Å; nearest metal Ga at 2.96 Å", "moved_from_there_Å": 0.24, "initial-state_shift_in_r²SCAN_eV": 0.02, "of_which_the_change_from_the_perfect_film_eV": -0.09, "shift_with_the_hole_eV": {"r²SCAN": -0.21, "LAK": -0.19, "HSE06": -0.23}}, {"line": "Ga 2p of atom 57", "is": "a metal with a share of the trapped electrons", "neighbours": "O at 1.90, 1.90 and 1.91 Å; nearest metal Ga at 2.39 Å", "from_the_defect_Å": 2.25, "in_the_perfect_film": "O at 1.85, 1.87, 1.88 and 1.89 Å; nearest metal Ga at 2.90 Å", "moved_from_there_Å": 0.4, "s_electrons_gained_in_r²SCAN": 0.13, "initial-state_shift_in_r²SCAN_eV": -0.25, "of_which_the_change_from_the_perfect_film_eV": -0.68, "shift_with_the_hole_eV": {"r²SCAN": -0.64, "LAK": -0.66, "HSE06": -0.68}}, {"line": "Ga 2p of atom 29", "is": "a metal with a share of the trapped electrons", "neighbours": "O at 1.78, 1.93 and 1.94 Å; nearest metal Ga at 2.39 Å", "from_the_defect_Å": 2.5, "in_the_perfect_film": "O at 1.77, 1.86, 1.86 and 1.93 Å; nearest metal Ga at 3.15 Å", "moved_from_there_Å": 0.99, "s_electrons_gained_in_r²SCAN": 0.09, "initial-state_shift_in_r²SCAN_eV": -0.46, "of_which_the_change_from_the_perfect_film_eV": -0.26, "shift_with_the_hole_eV": {"r²SCAN": -0.83, "LAK": -0.87, "HSE06": -0.87}}], "other_atoms_within_4_Å": {"columns": "the atom (and its neighbours), its distance from the defect in Å, its initial-state shift in r²SCAN, and the change in that from the perfect film, in eV", "rows": ["Ga 67 (4 O, was 5 O) 2.47 0.03 0.37", "O 86 (Ga3) 2.48 0.34 0.11", "O 144 (In2Ga, was InGa2) 2.57 -0.43 -0.51", "O 151 (InGa2) 2.57 -0.02 0.38", "O 135 (In2Ga2) 2.68 0.10 0.06", "O 87 (InGa3) 2.70 0.59 -0.17", "O 78 (InGa2) 2.74 -0.18 -0.02", "O 142 (Ga3) 2.86 0.03 -0.16", "Ga 42 (4 O) 2.86 -0.15 -0.07", "Ga 49 (4 O) 2.91 -0.28 0.07", "Ga 56 (5 O) 2.93 0.07 -0.22", "O 147 (InGa2) 3.14 -0.67 0.16", "O 84 (Ga2) 3.40 -1.07 -0.26", "O 124 (In3Ga) 3.60 -0.15 -0.19"]}, "initial-state_shifts_in_r²SCAN_of_the_cell's_107_O": {"mean_change_from_the_perfect_film_of_the_11_within_4_Å_eV": -0.1, "greatest_eV": {"here": 0.92, "at_the_same_sites_in_the_perfect_film": 1.1}, "number_over_+0.8_eV": {"here": 1, "at_the_same_sites_in_the_perfect_film": 2}}, "rough_addition_to_the_shifts_beside_the_defect_if_it_were_alone,_with_no_background_or_free_carriers,_as_a_point_charge_in_the_film's_calculated_static_permittivity_eV": -0.2, "mean_seconds_for_one_hole_on_16_vCPUs,_with_the_last_two_starting_from_r²SCAN's_orbitals": {"the start in PBEsol": 253, "r²SCAN": 404, "LAK": 467, "HSE06": 2580}, "run_times": ["r²SCAN ground state, with core levels and field gradients, in VASP, 2 runs (180 atoms): 566 to 630 s each on 16 vCPUs (Intel Xeon).", "single points with a core hole in r²SCAN, then LAK, then HSE06, in VASP, 4 runs (180 atoms): 3,100 to 4,216 s each on 16 vCPUs (AMD EPYC, Intel Xeon).", "LAK ground state, with core levels and field gradients, in VASP (180 atoms): 1,097 s on 16 vCPUs (AMD EPYC).", "HSE06 ground state, with core levels and field gradients, in VASP (180 atoms): 3,656 s on 16 vCPUs (AMD EPYC)."]}